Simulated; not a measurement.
{"property": "XPS core-level shifts at a defect", "host": "orthorhombic Si₂N₂O", "formula": "Si2N2O", "space_group": "Cmc2_1", "defect": "vanadium (V, which isn't a vacancy) on a site of Si", "symbol": "V_Si(+1)", "charge": 1, "series": ["Core-level shifts of the host's atoms around a guest on a site of Si in orthorhombic Si₂N₂O"], "method": "Every value is calculated by DFT, and not measured, in the plane-wave PAW program VASP 6.6.1. The cell has 160 sites, on a lattice from r²SCAN in our DFT code, with one mean-value k-point, a cutoff of 410 eV and the PAW files N, O, Si_GW and V_sv. The start is the lowest state of this charge in an earlier search of many sites, shapes and spins, in r²SCAN and HSE06. Its relaxation is in the meta-GGA r²SCAN, as a closed shell. That state's bonds, charges and core levels are used to choose at most three atoms, within 5.5 Å of the defect. On that structure, r²SCAN, the screened hybrid HSE06 and the GGA PBEsol give each one's binding energy as the difference of two total energies (ΔSCF), without and with a whole core hole. Its electron leaves the cell, the valence electrons relax, and the atoms and the other core electrons are held. The hole has no spin, and there is no spin–orbit coupling. Such an energy holds a constant of the PAW file, so only its shift is given, from a reference in the same supercell. Our own code aligns each cell with the perfect one by its far atoms' core levels, and takes out the potential of a charged defect's images, as Kumagai and Oba's point charges (Phys. Rev. B 89, 195205) in the crystal's calculated static permittivity. Bader charges are from critic2, with the smooth valence density summed in the whole density's basins, so they can differ from all-electron ones. The warm-ups start from neutral atoms' density, which in a charged cell draws a harmless warning from VASP's mixer (BRMIX).", "definitions": "A positive shift is to a higher binding energy. It's that between two peaks of one sample, with one Fermi level, in the limit of few defects. A defect that moves the Fermi level also moves all the peaks together, which isn't counted. A charged defect's own potential is counted, with no screening by free carriers or by a nearby defect of the other sign. The initial-state part is from the Kohn–Sham core level in the ground state, and the screening part is the rest, which is negative where the electrons screen the hole better than at the reference. The final state is the one that an SCF with a closed shell reached, and there are no satellites, widths or intensities. Few atoms lie beside a dilute defect, so a shift doesn't show that its peak could be seen. A small v is a vacancy.", "lab_check": "This method missed its lab check, whose mark was a mean miss of 25%. On 36 shifts of a host's atom with one or two known bonds changed, r²SCAN's mean miss was 0.63 eV, or 56% of the measured shifts' mean size (59% in HSE06 and 52% in PBEsol). Of the 34 that were measured at 0.3 eV or more, it gave 33 the right sign and 1 almost no shift, but it gave the smaller shift of Si–H in silicon the wrong sign. All are lines of O, C, Si, Ge or As, so no metal's line was checked, and none was measured at a lone defect in a bulk crystal. They are of the same bond at a surface, at an interface or in a film, where its strain, screening and charge differ. Our shift was too large in 13 of the 14 where our defect was charged (mostly O–H), and too small in 15 of the 22 where it was neutral. On 6 shifts between two forms of a guest, mostly in heavily doped or implanted samples, r²SCAN's mean miss was 2.55 eV (89%), with every sign right. Most of that miss is from two shifts in SiO₂ between forms of opposite charge, which it made about 2.5 times too large.", "known_error": "In our tests in r²SCAN, a cell about twice as large moved 35 shifts at 16 charged defects by a mean 0.02 eV (1.5% of their mean size) and at most 0.08, and 12 shifts at 6 neutral ones by a mean 0.04 eV (6%) and at most 0.15, at a deep defect in silicon. A cutoff of 600 eV with harder PAW files for the light elements moved 20 shifts by a mean 0.01 eV (0.7%). Like atoms' core levels in the perfect cells differ by up to 0.04 eV, and mostly by under 0.01, so a shift of under 0.1 eV means little. Searching 47 defects again, with three times the random moves, found a state that was over 0.1 eV lower at 5 of their 154 stable charges (3%), all in oxides.", "notes": ["V's own line isn't given, as this defect is the reference for V's other forms in this crystal.", "In our tests on a few gas molecules, the frozen core of this PAW file for Si made Si 2p shifts about 10% larger than all-electron ΔSCF's in PySCF with bonds to F or Cl, and about 20% with bonds to O."], "lines": [{"line": "N 1s", "atom": "N3", "which": "the N whose bonds the defect changes most, or one of several such, which is on or near a site of its own, 1.8 Å from the nearest part of the defect", "neighbours_in_r²SCAN": "2 Si at 1.76 Å and 1 V at 1.77 Å", "Bader_charge_in_r²SCAN_e": -1.84, "against": "the line of N in the perfect crystal", "shift_eV": {"r²SCAN": 0.85, "HSE06": 0.96, "PBEsol": 0.8}, "agreement_between_methods": "The three methods agree on the sign. They span 0.16 eV, or 18% of their mean size.", "parts_in_r²SCAN_eV": {"initial_state": 1.6, "screening": -0.75}, "alignment_and_images_included_in_r²SCAN_eV": 0.54, "reference_sites_in_r²SCAN": [{"neighbours": "3 Si at 1.72 to 1.73 Å", "Bader_charge_e": -2.31}]}, {"line": "O 1s", "atom": "O2", "which": "the O whose bonds the defect changes most, or one of several such, which is on or near a site of its own, 1.7 Å from the nearest part of the defect", "neighbours_in_r²SCAN": "1 Si at 1.65 Å and 1 V at 1.73 Å", "Bader_charge_in_r²SCAN_e": -1.28, "against": "the line of O in the perfect crystal", "shift_eV": {"r²SCAN": 0.31, "HSE06": 0.39, "PBEsol": 0.3}, "agreement_between_methods": "The three methods agree on the sign. They span 0.09 eV, or 27% of their mean size.", "parts_in_r²SCAN_eV": {"initial_state": 1.36, "screening": -1.05}, "alignment_and_images_included_in_r²SCAN_eV": 0.54, "reference_sites_in_r²SCAN": [{"neighbours": "2 Si at 1.63 Å", "Bader_charge_e": -1.64}]}, {"line": "Si 2p", "atom": "Si8", "which": "of the Si at and around the defect, the one with the largest initial-state shift, which is on or near a site of its own, 3.0 Å from the nearest part of the defect", "neighbours_in_r²SCAN": "1 O at 1.61 Å and 3 N at 1.71 to 1.76 Å", "Bader_charge_in_r²SCAN_e": 3.13, "against": "the line of Si in the perfect crystal", "shift_eV": {"r²SCAN": 0.79, "HSE06": 0.82, "PBEsol": 0.75}, "agreement_between_methods": "The three methods agree on the sign. They span 0.07 eV, or 9% of their mean size.", "parts_in_r²SCAN_eV": {"initial_state": 0.87, "screening": -0.08}, "alignment_and_images_included_in_r²SCAN_eV": 0.52, "reference_sites_in_r²SCAN": [{"neighbours": "1 O at 1.63 Å and 3 N at 1.72 to 1.73 Å", "Bader_charge_e": 3.13}]}], "structure_in_r²SCAN": {"shape": "One V lies on a 4-fold site of Si, with 1 O at 1.73 Å and 3 N at 1.77 to 1.79 Å.", "largest_force_eV_per_Å": 0.02, "triplet_above_the_closed_shell_at_this_structure_and_k_point_eV": 2.27, "nearest_and_most_shifted_atoms": {"columns": "atom, x, y and z (Å from the defect's middle), Bader charge (e), and initial-state shift (eV; N 1s, O 1s and Si 2p) from its own site in the perfect crystal, or for one of the defect's own atoms from its reference", "rows": ["V1 0.000 0.000 0.000 +2.06 –", "O2 1.673 0.328 0.284 -1.28 +1.36", "N3 -0.403 -0.194 -1.717 -1.84 +1.60", "N4 -0.397 -1.561 0.784 -1.85 +1.60", "N5 -0.987 1.260 0.808 -1.88 +1.42", "Si6 -1.333 1.101 -2.452 +3.12 +0.83", "Si7 0.007 -1.689 2.483 +3.13 +0.84", "Si8 0.023 -1.739 -2.453 +3.13 +0.87", "Si9 -1.322 1.078 2.505 +3.13 +0.74", "Si10 -1.322 2.782 0.003 +3.13 +0.79", "Si11 -1.321 -2.828 -0.007 +3.12 +0.81", "N12 -0.909 2.569 -1.654 -2.30 +0.80", "N13 -0.362 -0.167 3.200 -2.30 +0.75", "Si14 3.264 -0.034 0.014 +3.12 +0.56", "O15 1.588 -1.980 -2.142 -1.64 +0.75", "N16 -0.914 -2.940 -1.668 -2.30 +0.76"]}, "primitive_cell_Å": ["0.0000 0.0000 4.8559", "4.4423 2.7505 0.0000", "-4.4423 2.7505 0.0000"], "supercell_matrix": [[-2, 2, 1], [-2, -2, -1], [0, -2, 1]], "nearest_image_Å": 13.5}, "run_times": ["r²SCAN relaxation in VASP, with core levels and a triplet's single point (160 atoms): 1,176 s on 16 vCPUs (AMD EPYC).", "r²SCAN relaxation of the perfect cell in VASP, with core levels (160 atoms): 292 s on 16 vCPUs (AMD EPYC).", "r²SCAN single point in VASP, and its Bader charges in critic2, 2 runs (160 atoms): 393 to 546 s each on 16 vCPUs (AMD EPYC).", "r²SCAN single points without a core hole and with each, in VASP, from a semilocal warm-up, 4 runs (160 atoms): 330 to 1,179 s each on 16 vCPUs (AMD EPYC).", "HSE06 single point without a core hole, in VASP, from a semilocal warm-up, 2 runs (160 atoms): 838 to 895 s each on 16 vCPUs (AMD EPYC, Intel Xeon).", "HSE06 single point with a core hole, in VASP, from a semilocal warm-up, 6 runs (160 atoms): 564 to 1,363 s each on 16 vCPUs (AMD EPYC, Intel Xeon).", "PBEsol single points without a core hole and with each, in VASP, from a semilocal warm-up, 4 runs (160 atoms): 149 to 848 s each on 16 vCPUs (AMD EPYC).", "PBEsol single point without a core hole, in VASP, from a semilocal warm-up (160 atoms): 70 s on 16 vCPUs (AMD EPYC)."]}